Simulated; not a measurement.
{"formula": "HgSnBrCl", "space_group": "Pm", "property": "relaxed structure and formation energy", "method": {"name": "r²SCAN+rVV10", "program": "our DFT code"}, "notes": ["A learned potential took the relaxation's first steps, and DFT finished it. No distortion of lower symmetry was looked for, except any that an order of spins or orbitals brings, so the crystal may be unstable against one.", "The values with spin–orbit coupling rest on a further run, with no atom moved. All the others leave it out. In our tests on six compounds, our DFT code and VASP differed by 0.01 eV per atom on average in the coupling's effect on the formation energy.", "The hull is built from a list of measured and predicted phases of these elements, in the same method. Most of those were relaxed by a learned potential and then loosely by DFT, which in a few left the potential's cell as it was.", "Our list of phases has no other structure of this formula, so none was compared.", "The gap of a halide in r²SCAN+rVV10 is typically 25 to 35% too narrow, by our tests.", "With spin–orbit coupling a gap in r²SCAN+rVV10 is usually too narrow, so it needn't be nearer the real one than the gap without."], "structure": {"cell": {"a": 5.325, "b": 4.152, "c": 6.079, "beta": 114.01}, "sites": [["Hg", "1a", 0, 0, 0], ["Sn", "1b", 0.419, 0.5, 0.2686], ["Br", "1b", 0.5056, 0.5, 0.8581], ["Cl", "1a", 0.7879, 0, 0.4387]], "relaxed_in": "r²SCAN+rVV10", "before_relaxation": {"source": "a calculated one from the Alexandria database", "space_group": "Pm", "cell": {"a": 5.85, "b": 4.316, "c": 6.217, "beta": 114.3}, "sites": [["Hg", "1a", 0, 0, 0], ["Sn", "1b", 0.4223, 0.5, 0.2357], ["Br", "1b", 0.5055, 0.5, 0.8415], ["Cl", "1a", 0.7355, 0, 0.4092]]}}, "values": {"formation_energy_eV_per_atom": -0.661, "energy_above_hull_meV_per_atom": 118, "cohesive_energy_eV_per_atom": 2.41, "band_gap_eV": 1.37, "gap_is_direct": false, "least_direct_gap_eV": 1.72, "density_g_per_cm3": 5.88, "volume_Å3_per_atom": 30.69, "magnetic_order": "none", "formation_energy_with_spin_orbit_eV_per_atom": -0.641, "band_gap_with_spin_orbit_eV": 1.26, "least_direct_gap_with_spin_orbit_eV": 1.59, "dimensions_of_bonding": 3, "is_polar": true, "nearest_neighbours_Å": {"Sn–Br": 2.72, "Sn–Cl": 2.75, "Hg–Sn": 3.0}, "neighbours": {"Hg": "2 Sn at 3.00 Å, 1 Cl at 3.13 Å and 2 Br at 3.18 Å [HgClBr₂, with angles of 79 and 81°; 1 more Cl at 3.29 Å]", "Sn": "2 Br at 2.72 and 3.42 Å, 2 Cl at 2.75 Å and 2 Hg at 3.00 Å [SnBr₂Cl₂, all to one side, with angles of 81, 89, 98 and 164°]", "Br": "2 Sn at 2.72 and 3.42 Å and 2 Hg at 3.18 Å", "Cl": "2 Sn at 2.75 Å (98° apart) and 1 Hg at 3.13 Å"}, "lowest_mixture_of_other_formulas": [{"formula": "SnBrCl", "space_group": "Pnma", "share_of_atoms": 0.75, "formation_energy_eV_per_atom": -1.038, "structure_is_from": "OQMD"}, {"formula": "Hg", "share_of_atoms": 0.25}], "energy_above_that_mixture_meV_per_atom": 118}, "notes_on_the_results": {"notes": ["Through its 2 Br and 1 Cl, Hg shares edges with 2 Sn, and corners with 2 Hg (Hg–Br–Hg 81°) and 2 Sn. Through its 2 Br and 2 Cl, Sn shares edges with 2 Hg, and corners with 2 Hg and 4 Sn (Sn–Cl/Br–Sn 98 to 164°).", "The formation energy is relative to solid Hg, grey Sn, solid Br₂ and Cl₂ molecules.", "No moments survive from a start with parallel spins.", "The band gap is indirect, from a point near k = (0.4, 0, −0.54) to a point near k = (0, 0.3, 0.5). The least direct gap lies at a point near k = (0, 0.26, 0.5). Here k is in the reciprocal axes of the conventional cell."], "on_the_method": {"known_error": "On compounds with a large volume per atom in our tests, it missed measured formation enthalpies by 0.06 eV per atom and volumes by 1.7% on average. Its competing phases and elements may have used any of our builds. Put on one zero, their energies agreed within 0.13 meV per atom in nine of ten, but about one magnetic run in fifty ended in another state."}}, "run_times": {"relaxation_and_ground_state": ["The learned potential PET-MAD, first guess at the structure, which DFT may not use (4 atoms): 10 s on 4 vCPUs (AMD EPYC).", "Our DFT code, r²SCAN+rVV10 single point, 2 runs (4 atoms): 8 s (72 k-points, spin-polarised) and 9 s (48 k-points) on 4 vCPUs (Intel Xeon).", "Our DFT code, r²SCAN+rVV10 relaxation, 2 runs (4 atoms, 72 k-points): 24 s (6 steps) and 29 s (9 steps) on 4 vCPUs (Intel Xeon).", "Our DFT code, r²SCAN+rVV10 relaxation (4 atoms, 300 k-points, 5 steps): 13 s on 16 vCPUs (Intel Xeon).", "Our DFT code, r²SCAN+rVV10 single point with band energies, 3 runs (4 atoms, 72 k-points): from 11 s (bands at 19 k-points) to 23 s (bands at 166 k-points) on 4 vCPUs (Intel Xeon), summing to 48 s.", "Our DFT code, r²SCAN+rVV10+SOC single point with band energies (4 atoms, 48 k-points, bands at 16 k-points): 19 s on 4 vCPUs (Intel Xeon).", "Our DFT code, r²SCAN+rVV10+SOC single point with band energies (4 atoms, 48 k-points, with a search for the band edges over many further k-points): 9 s on 16 vCPUs (Intel Xeon).", "Together these used 16 vCPU-minutes."]}}